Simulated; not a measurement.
{"fragment": "F", "formula": "F", "covered_by": "F*, 10 in the cell, or 9.9 a nm²", "face": "RhAl(110)", "about": "Part of a network of reactions for the thermal atomic layer deposition of RhAl on itself. The slab was cut from the crystal at rev-vdW-DF2's lattice (a = 2.990 Å), and is 6.4 Å thick, with its lowest 50% of atoms held and Al and Rh outermost. In rev-vdW-DF2 it had the lowest surface energy of 8 endings of 5 low-index faces that aren't polar, each in its smallest cell, at chemical potentials midway between those of the film's equilibria with its two neighbouring solids. In rev-vdW-DF2's tests of this slab with Cl, CO and an adatom, a finer k-mesh than the energies' moved an energy of adsorption by up to 0.04 eV (2.3%), a wider cell (where the site was the same) by 0.009 eV (0.5%), and more held layers by 0.06 eV (3.7%), where the percentages are of those energies' mean size.", "method": "Plane-wave PAW DFT in our DFT code. rev-vdW-DF2 made the structures and vibrations, from starts that learned potentials proposed, and r²SCAN+rVV10, optB88-vdW and RPBE are single points on those structures. optB88-vdW is close kin to rev-vdW-DF2, so their agreement shows little. RPBE has no dispersion, so it binds large fragments too weakly, to the slab and to each other. A star marks what is adsorbed. Energies are electronic, with no zero-point energy unless they say so. PET-MAD ran with D3 dispersion. The slab is Al32Rh32, with its lowest 32 atoms held, in a cell of 1.01 nm² by 22.5 Å, with a dipole correction. Its k-mesh is 2×2 shifted for structures and 3×3 for energies, which are extrapolated from a Gaussian smearing of 0.2 eV. Each energy had a search for lower electronic states. rev-vdW-DF2's also tested for a magnet, and the other methods have spin only where it found one. In a bond or a structure the slab's atoms are marked (s) and the layer's (l), and z is from the slab's highest atom under the layer alone. Atoms count as bonded within 1.22 times the sum of their covalent radii plus 0.1 Å, and hollows of different stacking aren't told apart. Wavenumbers are with the slab held still, so by the reduced mass the stretch of a bond to one of its atoms is too low, by up to about half where that atom is much the lighter. The layer is held still too, so the stretch of a heavy atom's bond to one of its light atoms can be several times too low. The layer's copies are spectators, and whatever the equation names is added to them. Every structure has that same count, which stay whole on the slab but are arranged anew, and its energy is taken against the layer alone, as its own search arranged it, which needn't be the lowest way. What is added can squeeze the spectators into the rest of a small cell, which can cost more than on a wide face at this coverage. Only a metal atom that is added, bare or in a complex, may bond to spectators, and not if one of its ligands is their like. Any other bond to one counts as another species, and so as another step. Whether such a layer would form, or last at a process's temperature, isn't tested here.", "the_layer_alone_in_rev-vdW-DF2": {"copies_by_their_bonds": {"F to 2 Al": 6, "F to 1 Al": 3, "F to 1 Al and 1 Rh": 1}, "it_rebuilds_the_face": "It moves atoms of the slab by up to about 1.8 Å."}, "known_errors": ["Against 9 binding energies of H, O and small molecules on Ru, Rh and Ir, derived from measurements, the mean absolute error was 0.33 eV (29% of the mean size) in rev-vdW-DF2, 0.49 (43%) in r²SCAN+rVV10, 0.33 (29%) in optB88-vdW and 0.29 (25%) in RPBE. In rev-vdW-DF2, all of them were too strong. RPBE's error is mostly that of NH₃ and two alkanes, which it binds too weakly or not at all. In rev-vdW-DF2, 7 differences between them of over 0.2 eV (0.61 on average) were 25% off, and 100% had the right sign. So rev-vdW-DF2 missed our pass mark (0.2 eV and 25%, with differences under 50% off and 85% right in sign). Trends between faces are barely tested. No measured case had a halogen, a precursor or a large ligand, or was on Mo or a compound.", "That check is of clean faces. Among spectators only two values were checked, water's binding among O on Ru and CO's barrier to burning among O on Rh (with 0.44 of a layer, against the measured 0.5), and the mean absolute error was 0.18 eV (20% of the mean size) in rev-vdW-DF2, 0.33 (37%) in r²SCAN+rVV10, 0.18 (21%) in optB88-vdW and 0.27 (30%) in RPBE. These are too few for a pass.", "A lower arrangement may exist. A fragment that is no step's reactant has seldom had such a start.", "Of 161 random states and tops on covered faces, a search twice as long from another seed found one lower by over 0.1 eV for 29 (18%), by 1.12 eV at most, and only a higher one for 25. It found one for 1 of the 2 that had none.", "In 14 random cases with no spin in the narrower cells, VASP's r²SCAN+rVV10 gave the saddles' heights over their two ends within 0.008 eV of this program's on average (1.0% of their mean size), and 0.04 eV at worst."], "search": "The learned potential PET-MAD relaxed 128 starts, and then 64 changes to the lowest. Some were set aside, as one of the slab's atoms left its site (2 starts). Another learned potential relaxed the lowest again. DFT relaxed 6 of the proposed structures.", "reaction": "F(g) → F*", "its_energy_eV": {"covered": {"rev-vdW-DF2": -4.96, "r²SCAN+rVV10": -5.0, "optB88-vdW": -5.09, "RPBE": -4.14, "range": "0.95 eV, 20% of their mean size (0.13 eV without RPBE)", "signs": "agree"}, "clean": {"rev-vdW-DF2": -4.72, "r²SCAN+rVV10": -4.56, "optB88-vdW": -4.76, "RPBE": -4.29}}, "rise_from_the_clean_face_eV": {"rev-vdW-DF2": -0.24, "r²SCAN+rVV10": -0.45, "optB88-vdW": -0.33, "RPBE": 0.16, "range": "0.61 eV, 207% of their mean size (0.21 eV without RPBE)", "signs": "differ, but only by RPBE's"}, "in_rev-vdW-DF2": {"bonded": "F to 2 Al", "bonded_on_the_clean_face": "F to 1 Al", "bonds_to_the_slab_Å": {"F1–Al(s)": [1.83, 1.88]}, "bader_charge_e": -0.89, "work_function_eV": {"the_layer_alone": 6.29, "with_it": 6.34}, "wavenumbers_cm-1": "214 298 441", "to_the_nearest_spectators_Å": ["F1–F(l) 2.55", "F1–F(l) 2.59", "F1–F(l) 2.67"], "structure_Å": "F1 0.00 0.00 0.80; Al(s) -1.50 1.13 0.64; Al(s) 1.08 -0.84 -0.41; F(l) -2.39 -0.36 -0.02; F(l) -0.32 2.44 -0.01; F(l) -1.79 1.35 2.25"}, "notes_on_the_results": {"doubts": ["F*, with the layer, moves an atom of the slab by about 2.34 Å, so it doesn't simply lie on the face as that was cut."]}, "run_times": ["a search for a fragment's layers with the learned potential PET-MAD (84 atoms): 1,673 s on 16 vCPUs (AMD EPYC).", "anneals by molecular dynamics, and relaxations with a learned potential, and not DFT (74 atoms): 95 s on one shared H100.", "relaxations with a learned potential, and not DFT, 2 runs (74 to 75 atoms): 2 s each on one shared H100.", "rev-vdW-DF2 relaxation of a slab in our DFT code, 11 runs (74 to 75 atoms): 46 to 149 s each on 16 vCPUs (AMD EPYC, Intel Xeon).", "rev-vdW-DF2 single point on a slab in our DFT code, with a search for lower electronic states, 5 runs (74 to 75 atoms): 15 to 290 s each on 16 vCPUs (AMD EPYC).", "a search for a fragment's poses with the learned potential PET-MAD (65 atoms): 43 s on 16 vCPUs (AMD EPYC).", "a search for a fragment's poses among spectators with the learned potential PET-MAD (75 atoms): 614 s on 16 vCPUs (AMD EPYC).", "r²SCAN+rVV10 single point on a slab in our DFT code, with a search for lower electronic states, 3 runs (74 to 75 atoms): 112 to 246 s each on 16 vCPUs (AMD EPYC, Intel Xeon).", "optB88-vdW single point on a slab in our DFT code, with a search for lower electronic states, 3 runs (74 to 75 atoms): 37 to 47 s each on 16 vCPUs (AMD EPYC).", "RPBE single point on a slab in our DFT code, with a search for lower electronic states, 3 runs (74 to 75 atoms): 34 to 52 s each on 16 vCPUs (AMD EPYC, Intel Xeon).", "rev-vdW-DF2 force constants of an adsorbate by finite differences in our DFT code (75 atoms): 72 s on 16 vCPUs (Intel Xeon)."]}